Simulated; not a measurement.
{"formula": "Nb4AlSb2", "space_group": "I4/mcm", "property": "electric field gradients and quadrupole couplings", "method": {"name": "r²SCAN", "program": "dft", "known_error": "In our tests on 74 crystals, 83 quadrupole couplings of various elements lay typically 10% from the measured ones, and within 25% four times in five, though small ones can be far off."}, "notes": ["The gradients are for atoms at rest. Vzz is the tensor's principal value of largest size. A coupling is the size of eQVzz/h, for the isotope's tabulated quadrupole moment Q (Stone, IAEA, INDC(NDS)-0833, 2021).", "Spin–orbit coupling is left out, which can move the gradients at and beside Sb. In our tests it moved some heavy elements' by next to nothing, and Bi's in Bi₂Se₃ by over half."], "caution": "Some of these results are doubtful; see the notes after them.", "structure": {"cell": {"a": 10.49, "c": 4.999}, "sites": [["Nb", "16k", 0.0862, 0.2096, 0], ["Al", "4a", 0, 0, 0.25], ["Sb", "8h", 0.1434, 0.6434, 0]], "relaxed_in": "r²SCAN", "starting_structure": "a calculated one, made by putting other elements into a structure from the Materials Project or the Crystallography Open Database and relaxing it with the learned potential PET-OMat"}, "values": {"sites": {"Nb": {"Vzz_1e21_V_per_m2": 5.26, "asymmetry": 0.91, "isotope": "93Nb", "quadrupole_coupling_size_MHz": 40.7, "highest_NQR_line_MHz": 6.3}, "Al": {"Vzz_1e21_V_per_m2": 0.9, "asymmetry": 0.0, "isotope": "27Al", "quadrupole_coupling_size_MHz": 3.19, "highest_NQR_line_MHz": 0.956}, "Sb": {"Vzz_1e21_V_per_m2": 6.88, "asymmetry": 0.46, "Vzz_axis": "along c", "isotope": "121Sb", "quadrupole_coupling_size_MHz": 90.4, "highest_NQR_line_MHz": 26.1}}}, "ground_state": {"method": "r²SCAN", "program": "dft", "energy_above_hull_meV_per_atom": 0, "magnetic_order": "none"}, "notes_on_the_results": {"notes": ["By Löwdin's projections, Sb's p orbital along the axis of Vzz holds 1.17 electrons, and the two across it 1.18 each on average. These counts move charge from anions to cations, so they compare only between sites with like neighbours, and to about 0.03 electron. In our tests an imbalance of under 0.2 electron followed the gradient poorly.", "At Nb and Al, a coarser mesh of k-points may change the gradient by up to a quarter, or by 0.04 × 10²¹ V/m² where it is small.", "Where the asymmetry is near 1, Vzz's sign and axis say little."]}, "run_times": {"this_property": ["r²SCAN single point with electric field gradients (14 atoms, 648 k-points): 12 s on 16 vCPUs (AMD EPYC).", "r²SCAN single point with electric field gradients (14 atoms, 320 k-points): 21 s on 4 vCPUs (AMD EPYC).", "r²SCAN single point (14 atoms, 320 k-points): 36 s on 4 vCPUs (AMD EPYC).", "Together these used 7.0 vCPU-minutes."]}}